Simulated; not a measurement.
{"material": "amorphous SiO₂/largely crystalline HfO₂ with an oxide layer of 50% Ra and 50% Zr", "family": "dipole layers between amorphous silica and largely crystalline hafnia", "design": {"dopant": "Zr", "codopant": "Ra", "share": 50}, "added_cations_1e14_per_cm2": {"Ra": 3.63, "Zr": 3.63}, "method": "Learned potentials made this structure. NEP89 quenched the two films, and PET-MAD relaxed them, and then, with every mass set to 25 u, melted the middle of the stack at 5000 K, held it at 3200 K for 4.5 ps, cooled it to 1400 K in 9 ps and then to 100 K, and relaxed it. r²SCAN at 500 eV (PAW, Γ point, dipole correction) then relaxed it for up to 12 steps, towards 0.12 eV/Å. Atoms tagged 0 stayed where the potentials put them, and those tagged 2 moved as one body. The undoped stacks' and crystalline oxides' values were calculated beforehand in the DFT code, with the same PAW files. A threshold shift is the vacuum step of a blank, which is the same stack with a layer of HfO₂, less this stack's.", "check_against_measurements": "This method missed its check: for six elements, differences between mean shifts were 0.32 V off, where 0.25 was allowed and predicting no change gives 0.44. That supports a large change's direction, and not its size. The other quantities are unchecked. No measured shift was compared for Ra. No measured shift was compared for Zr.", "limits": "There is no silicon channel, gate metal or fixed charge, and the layer was put at the interface by hand. The potentials have no explicit long-range electrostatics. PET-MAD's energies favour large dipoles more than r²SCAN's do, so it probably exaggerates differences between layers. The slab's free faces can set its gap. The melt's height is fixed by an assumed volume for each oxide, which the added thickness mostly repeats.", "note": "This is one small glass. Its step scatters from glass to glass by 0.6 to 1.2 V, depending on the layer, so only the mean of many is a prediction. A state's shares are as the DFT code divides it among the atoms, and another division would give other shares.", "zero_of_the_shifts": "The blank only adds HfO₂ to HfO₂, which should shift nothing, yet its vacuum step lies 0.26 ± 0.05 V from that of the stack with no layer, for an unknown cause. So the zero of these shifts is unsure by about that much, and those from the blank were mostly more negative than the measured ones.", "threshold_shift_of_all_cells_V": {"mean": -0.737, "standard_error": 0.071, "cells": 128, "mean_from_the_stack_with_no_layer": -0.472}, "r2SCAN": {"vacuum_step_hafnia_less_silica_eV": -0.37, "slab_gap_eV": 4.143, "highest_filled_state_shares": {"O": 0.94, "Si": 0.0, "Hf": 0.05, "Zr": 0.0, "Ra": 0.0}, "lowest_empty_state_shares": {"O": 0.61, "Si": 0.06, "Hf": 0.07, "Zr": 0.07, "Ra": 0.19}, "threshold_shift_V": -1.223, "largest_force_left_eV_per_angstrom": 0.524, "dopants": {"Ra": {"effective_coordination_number": 5.09, "oxygen_bond_angstrom": 2.766, "share_of_its_oxygens_on_Si": 0.29, "share_of_its_oxygens_on_Hf": 0.65}, "Zr": {"effective_coordination_number": 5.07, "oxygen_bond_angstrom": 2.07, "share_of_its_oxygens_on_Si": 0.25, "share_of_its_oxygens_on_Hf": 0.65}}, "Si_O_Si_bridges": 45, "oxygens_on_one_Si": 6, "O_O_bonds": 0}, "structure_from_the_learned_potentials": {"cell_angstrom": [10.5, 10.5, 30.0], "elements": "O O O Si O O Si O O Si Si Si O O Si Si O Si O Si O Si Si Si O O Si O Si O O O Si Si O O Si O O Si O O Si O O O O O O O O O O Si O Si Si O O Si O O O O O O O O Si O O O O O O O Hf Hf Hf Hf Hf Hf O Hf O Hf O O O O Hf O Hf O O O Hf O O Hf O O O O O O Hf Hf O O O O Hf Hf O O O O O O O O O O Hf O O O O O Hf Hf Hf Hf O Hf O Hf O O O O O Hf O Zr O O Ra O O Zr O Ra Zr Zr O O O O O O Ra Ra", "tags": "10010000100000111011110111110010001010000100001011110011000110000111010121122221211111121222112222112211111121212121211121222121221122221212122111111111111111111111", "positions_angstrom": [[7.16, 4.906, 14.419], [1.394, 6.51, 7.6], [8.62, 4.161, 5.342], [0.892, 6.576, 11.135], [8.257, 10.079, 8.882], [5.277, 7.773, 5.814], [3.845, 8.242, 6.382], [9.301, 0.424, 6.781], [5.19, 8.629, 10.082], [4.896, 7.31, 9.093], [1.675, 0.043, 8.968], [8.517, 4.153, 8.47], [9.757, 8.275, 7.514], [2.667, 0.768, 7.931], [8.51, 9.375, 10.355], [5.774, 1.841, 11.7], [5.119, 0.324, 11.72], [6.628, 7.547, 6.668], [4.582, 6.074, 10.027], [0.268, 2.461, 12.602], [3.707, 2.244, 9.883], [8.89, 7.133, 12.179], [4.367, 3.67, 6.385], [5.825, 9.385, 11.378], [10.012, 9.646, 10.82], [0.434, 5.015, 11.056], [9.382, 4.575, 11.154], [1.314, 9.382, 12.898], [2.022, 5.938, 6.217], [6.277, 7.185, 8.235], [8.339, 7.762, 10.77], [3.202, 4.806, 6.251], [3.911, 0.792, 6.92], [8.727, 9.536, 7.432], [6.214, 2.302, 10.136], [3.847, 7.892, 7.986], [0.749, 10.22, 11.707], [3.892, 2.138, 5.962], [4.679, 3.568, 7.974], [0.535, 7.675, 8.32], [0.061, 2.708, 6.511], [7.006, 2.179, 12.677], [7.195, 4.681, 6.013], [7.486, 8.92, 6.6], [1.434, 8.998, 8.564], [0.747, 5.16, 5.5], [0.0, 7.206, 12.334], [3.81, 9.864, 6.14], [0.251, 7.132, 9.786], [7.346, 10.002, 11.26], [8.164, 7.662, 13.493], [1.806, 2.546, 12.086], [7.202, 4.192, 7.551], [10.064, 4.243, 6.162], [8.577, 5.503, 12.228], [3.758, 5.836, 11.409], [5.148, 2.332, 8.903], [7.341, 6.294, 5.952], [0.371, 0.977, 8.767], [3.219, 2.888, 11.29], [1.905, 0.086, 10.592], [2.702, 7.331, 5.628], [9.688, 4.899, 7.613], [8.979, 2.593, 8.587], [5.714, 4.137, 5.535], [2.454, 6.873, 11.439], [3.03, 4.464, 11.115], [8.404, 4.782, 9.912], [9.943, 1.676, 7.635], [4.604, 5.985, 12.76], [5.21, 1.019, 7.916], [5.703, 8.387, 12.612], [9.968, 0.803, 24.658], [2.972, 9.595, 20.991], [4.653, 4.322, 18.974], [1.219, 3.196, 22.642], [2.971, 4.613, 23.123], [1.219, 1.95, 24.23], [8.224, 7.195, 24.233], [1.966, 8.629, 17.258], [6.471, 4.614, 23.122], [8.48, 2.319, 17.286], [10.27, 6.919, 20.842], [8.444, 7.681, 20.604], [5.874, 7.726, 15.232], [4.724, 8.167, 20.575], [0.945, 1.445, 19.317], [8.23, 8.444, 22.65], [4.551, 9.408, 18.96], [1.22, 5.724, 22.842], [9.972, 9.859, 23.136], [1.222, 8.445, 22.649], [1.306, 3.099, 20.448], [3.645, 8.048, 16.444], [9.975, 8.491, 24.612], [2.97, 8.493, 24.606], [8.22, 1.948, 24.228], [2.968, 3.246, 24.598], [0.51, 8.341, 16.044], [6.228, 0.281, 19.284], [9.969, 3.244, 24.603], [4.719, 0.475, 22.839], [2.539, 0.107, 17.296], [8.808, 8.699, 18.897], [6.418, 4.348, 20.975], [10.302, 3.023, 14.044], [3.045, 5.594, 19.306], [1.292, 8.082, 20.618], [4.722, 5.728, 22.834], [1.72, 6.993, 18.538], [6.468, 3.244, 24.594], [2.958, 4.385, 20.994], [2.968, 9.861, 23.132], [6.408, 5.576, 19.134], [2.975, 6.05, 24.651], [4.666, 6.866, 18.815], [8.222, 0.471, 22.843], [9.906, 3.672, 20.779], [9.778, 0.734, 17.123], [2.968, 1.86, 20.771], [2.97, 0.805, 24.654], [10.019, 9.642, 21.024], [1.218, 0.473, 22.845], [4.717, 3.201, 22.639], [6.47, 9.862, 23.131], [6.412, 7.057, 20.632], [6.472, 6.051, 24.65], [6.365, 9.609, 20.898], [8.226, 3.196, 22.641], [8.223, 5.724, 22.839], [7.974, 3.096, 20.469], [4.689, 2.944, 20.495], [4.718, 1.951, 24.224], [4.723, 7.197, 24.229], [9.971, 6.049, 24.655], [9.972, 4.611, 23.127], [8.338, 5.886, 19.646], [1.222, 7.196, 24.234], [8.296, 1.286, 19.237], [6.473, 8.493, 24.603], [7.443, 3.645, 18.542], [4.721, 8.45, 22.647], [6.468, 0.804, 24.652], [2.873, 0.372, 19.353], [9.507, 3.074, 11.696], [5.558, 8.167, 17.253], [6.875, 6.672, 17.505], [1.226, 9.403, 19.056], [1.562, 2.459, 16.54], [10.436, 0.895, 12.534], [6.378, 1.824, 20.74], [8.088, 3.263, 13.948], [1.703, 4.146, 18.741], [9.657, 6.145, 17.483], [6.342, 6.663, 13.762], [9.866, 10.397, 19.106], [7.749, 2.082, 15.453], [4.618, 1.474, 18.931], [6.632, 9.884, 17.494], [3.012, 6.99, 20.829], [9.805, 3.6, 16.873], [4.495, 2.687, 12.276], [9.189, 9.802, 14.909], [3.355, 8.548, 13.883]]}, "structure_after_r2SCAN": {"cell_angstrom": [10.5, 10.5, 30.0], "elements": "O O O Si O O Si O O Si Si Si O O Si Si O Si O Si O Si Si Si O O Si O Si O O O Si Si O O Si O O Si O O Si O O O O O O O O O O Si O Si Si O O Si O O O O O O O O Si O O O O O O O Hf Hf Hf Hf Hf Hf O Hf O Hf O O O O Hf O Hf O O O Hf O O Hf O O O O O O Hf Hf O O O O Hf Hf O O O O O O O O O O Hf O O O O O Hf Hf Hf Hf O Hf O Hf O O O O O Hf O Zr O O Ra O O Zr O Ra Zr Zr O O O O O O Ra Ra", "tags": "10010000100000111011110111110010001010000100001011110011000110000111010121122221211111121222112222112211111121212121211121222121221122221212122111111111111111111111", "positions_angstrom": [[7.0, 4.914, 14.502], [1.394, 6.51, 7.6], [8.62, 4.161, 5.342], [0.794, 6.611, 11.18], [8.257, 10.079, 8.882], [5.277, 7.773, 5.814], [3.845, 8.242, 6.382], [9.301, 0.424, 6.781], [5.223, 8.658, 10.039], [4.896, 7.31, 9.093], [1.675, 0.043, 8.968], [8.517, 4.153, 8.47], [9.757, 8.275, 7.514], [2.667, 0.768, 7.931], [8.499, 9.324, 10.339], [5.784, 1.894, 11.731], [5.156, 0.346, 11.706], [6.628, 7.547, 6.668], [4.498, 6.117, 10.04], [0.13, 2.407, 12.457], [3.691, 2.25, 9.86], [8.744, 7.048, 12.169], [4.367, 3.67, 6.385], [5.846, 9.399, 11.356], [10.028, 9.54, 10.73], [0.369, 5.048, 11.144], [9.329, 4.537, 11.144], [1.217, 9.346, 12.901], [2.022, 5.938, 6.217], [6.277, 7.185, 8.235], [8.248, 7.718, 10.747], [3.202, 4.806, 6.251], [3.911, 0.792, 6.92], [8.727, 9.536, 7.432], [6.195, 2.342, 10.142], [3.847, 7.892, 7.986], [0.708, 10.157, 11.665], [3.892, 2.138, 5.962], [4.679, 3.568, 7.974], [0.535, 7.675, 8.32], [0.061, 2.708, 6.511], [7.003, 2.272, 12.693], [7.195, 4.681, 6.013], [7.486, 8.92, 6.6], [1.434, 8.998, 8.564], [0.747, 5.16, 5.5], [-0.158, 7.242, 12.328], [3.81, 9.864, 6.14], [0.228, 7.101, 9.764], [7.383, 9.992, 11.273], [7.997, 7.573, 13.474], [1.717, 2.502, 12.004], [7.202, 4.192, 7.551], [10.064, 4.243, 6.162], [8.496, 5.417, 12.234], [3.638, 5.867, 11.411], [5.148, 2.332, 8.903], [7.341, 6.294, 5.952], [0.371, 0.977, 8.767], [3.161, 2.881, 11.27], [1.899, 0.047, 10.589], [2.702, 7.331, 5.628], [9.688, 4.899, 7.613], [8.979, 2.593, 8.587], [5.714, 4.137, 5.535], [2.357, 6.909, 11.467], [2.975, 4.462, 11.099], [8.382, 4.836, 9.88], [9.943, 1.676, 7.635], [4.49, 5.986, 12.752], [5.21, 1.019, 7.916], [5.668, 8.394, 12.574], [9.206, 0.422, 24.612], [2.201, 9.238, 20.939], [3.895, 3.979, 18.935], [0.456, 2.815, 22.596], [2.209, 4.232, 23.077], [0.456, 1.57, 24.184], [7.462, 6.814, 24.187], [1.336, 8.297, 17.172], [5.708, 4.233, 23.076], [7.586, 1.892, 17.167], [9.545, 6.542, 20.809], [7.713, 7.257, 20.56], [5.504, 7.648, 15.226], [3.964, 7.804, 20.524], [0.176, 1.09, 19.287], [7.468, 8.064, 22.604], [3.805, 9.069, 18.925], [0.458, 5.343, 22.796], [9.209, 9.478, 23.09], [0.46, 8.064, 22.603], [0.543, 2.742, 20.411], [3.078, 7.847, 16.309], [9.212, 8.111, 24.566], [2.208, 8.113, 24.56], [7.458, 1.567, 24.182], [2.206, 2.865, 24.552], [-0.165, 8.065, 16.04], [5.475, -0.036, 19.309], [9.207, 2.863, 24.557], [3.957, 0.094, 22.793], [1.818, -0.182, 17.229], [8.092, 8.283, 18.868], [5.659, 3.996, 20.922], [10.077, 2.905, 13.899], [2.281, 5.253, 19.256], [0.524, 7.752, 20.555], [3.96, 5.347, 22.788], [1.026, 6.647, 18.409], [5.705, 2.864, 24.548], [2.197, 4.029, 20.946], [2.206, 9.481, 23.086], [5.651, 5.222, 19.075], [2.213, 5.67, 24.605], [3.913, 6.524, 18.758], [7.46, 0.091, 22.797], [9.156, 3.305, 20.786], [9.035, 0.481, 17.069], [2.204, 1.51, 20.728], [2.207, 0.424, 24.608], [9.296, 9.291, 20.956], [0.455, 0.092, 22.799], [3.955, 2.82, 22.593], [5.707, 9.482, 23.085], [5.662, 6.703, 20.565], [5.709, 5.67, 24.604], [5.577, 9.252, 20.885], [7.463, 2.815, 22.595], [7.46, 5.344, 22.793], [7.236, 2.77, 20.402], [3.93, 2.603, 20.459], [3.956, 1.57, 24.178], [3.961, 6.817, 24.183], [9.208, 5.668, 24.609], [9.209, 4.23, 23.081], [7.589, 5.464, 19.607], [0.459, 6.815, 24.188], [7.545, 0.911, 19.225], [5.71, 8.112, 24.557], [6.7, 3.268, 18.455], [3.959, 8.069, 22.601], [5.705, 0.424, 24.606], [2.115, 0.035, 19.308], [9.54, 2.985, 11.392], [4.907, 7.881, 17.227], [6.142, 6.317, 17.457], [0.495, 9.052, 18.956], [0.775, 2.162, 16.582], [10.345, 0.831, 12.401], [5.636, 1.499, 20.723], [7.867, 3.177, 14.353], [0.904, 3.809, 18.706], [8.876, 5.918, 17.327], [6.144, 6.621, 13.783], [9.115, 10.034, 19.014], [6.875, 1.746, 15.369], [3.87, 1.144, 18.925], [5.918, 9.641, 17.509], [2.238, 6.638, 20.775], [8.726, 3.248, 16.328], [4.427, 2.658, 12.274], [9.073, 9.755, 14.579], [3.521, 9.171, 13.956]]}, "run_times": ["melt and quench of 2 cells with the learned potential PET-MAD, 64 runs (164 atoms): 1,951 to 5,797 s each on 4 vCPUs (AMD EPYC, Intel Xeon).", "r²SCAN relaxation, 128 runs (164 atoms): 260 to 1,866 s each on 16 vCPUs (AMD EPYC, Intel Xeon).", "HSE06 single point, 4 runs (164 atoms): 632 to 1,075 s each on 16 vCPUs (AMD EPYC, Intel Xeon)."]}